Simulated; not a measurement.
{"title": "On HfF₄(100) with one added HfF₄ unit, one Hf atom takes 3 Cl in exchange for the surface's halide", "sort": "ligand exchange", "process": "A model of a step in thermal atomic layer etching. Materials and reagents are varied systematically, so this pair needn't be a known or workable etch.", "surface": "HfF₄(100) with one added HfF₄ unit. The reacting atom is the added Hf. As prepared it has 6 F as neighbours, of which 2 F are terminal. But the starting surface here is a rebuilt form that a search found, 0.09 eV below the prepared one in r²SCAN+rVV10, in which the Hf atom has 6 F as neighbours.", "notation": "Each energy is that of its equation's right side less the left, so it's negative where energy is released. What isn't in square brackets is a gas.", "series": [{"series": "On fluorides and fluorinated surfaces, a metal atom takes 3 Cl in exchange for the surface's halide", "what_changes": "the surface", "here": "HfF₄(100) with one added HfF₄ unit"}, {"series": "On surfaces of HfF₄, a metal atom takes 3 Cl in exchange for the surface's halide", "what_changes": "the face or the site", "here": "HfF₄(100) with one added HfF₄ unit"}, {"series": "On HfF₄(100) with one added HfF₄ unit, one Hf atom takes 3 of an anionic ligand in exchange for the surface's halide", "what_changes": "the ligand", "here": "Cl"}, {"series": "On HfF₄(100) with one added HfF₄ unit, one Hf atom takes one Cl after another", "what_changes": "their number", "here": 3}], "method": {"slab": "The slab was cut from the crystal, at r²SCAN+rVV10's lattice, as a stoichiometric and nonpolar one whose ending the learned potential PET-MAD chose. Both its sides were relaxed in r²SCAN+rVV10 before its lowest atoms were held. One formula unit was then put on top, in the lowest place that the potential found, as a model of a rough surface. A search with that potential then led to a lower form of its top, which DFT confirmed and relaxed. For this record DFT relaxed all but the 54 held atoms of the slab's 165 (Hf₃₃F₁₃₂), in a periodic cell of 12.51 by 12.51 Å at 104° (1.52 nm²) that is 35 Å high.", "dft": "Plane-wave PAW DFT in our DFT code, with a cutoff of 570 eV (around which the plane waves fade out), the Γ point alone, Gaussian smearing of 0.02 eV and a dipole correction. Each gas is one molecule in a box, at the same cutoff. Structures were converged on r²SCAN+rVV10's own forces, to 0.03 eV/Å unless a doubt says otherwise, by our optimiser, in which a learned potential only chooses the next point. Each energy is then a single point with a search for lower electronic states, magnetic ones included. The values in HSE06-D3(BJ), rev-vdW-DF2, RPBE and ωB97M-V are such single points on r²SCAN+rVV10's structures, and not those methods' own minima or saddles. RPBE has no dispersion term, so can put a state that dispersion binds, as it does a large adsorbed molecule, far too high.", "search": "Each changed surface was searched with the potential PET-MAD-S 1.6, learned from r²SCAN without spin, with D3(BJ) added, in 432 to 480 relaxations from random starts, short hot dynamics, ligands placed anew and hops of anions. Only forms in which every ligand is whole and bonded to the reacting atom, and no other metal atom has moved by over 1.6 Å, were counted. Those counts include a deeper search, from new starts and with more moves of anions, for the surface with 2 Cl on its Hf atom and 2 F fewer, the surface with 3 Cl on its Hf atom and 3 F fewer and the surface without its Hf atom and 4 F. The vacancy was also searched without the limit on moves, which gained 0.1 eV at most. More starts were then made from these states' forms and their relatives' (with other ligands, or more or fewer, on this slab or a like one), and most were first relaxed and ranked with a second learned potential. Such a start led DFT to the given form of [the starting surface]. This record's counts and times leave out that ranking, and the starts that weren't kept. Molecules' shapes and spins were searched with the learned potential OrbMol-v2. DFT relaxed the lowest one or few of each, and its own lowest is given. A lower form may exist.", "crystal": "The bulk crystal is HfF₄ in the space group C2/c, relaxed in r²SCAN+rVV10, with a 3×3×4 mesh of k-points."}, "known_errors": ["This sort missed our check against the temperatures at which chlorosilanes and TiCl₄ begin to etch fluoride powders, which tests only an order. Over 17 cases, the energy of an atom's whole removal from one flat face in r²SCAN+rVV10 put 28 of 38 like pairs (74%) in the measured order, where the mark was 75% and chance gives 50%. Those cases rest on seven slabs, and no other ligand or sort of surface was tested.", "A search with twice the effort and another seed led DFT to a form of one of the changed surfaces over 0.1 eV lower in 11 of 46 repeated cases (by up to 1.33 eV). Those repeats were made without any deeper search. On halides, slabs with 1.5 to 2.1 times the atoms changed 12 cases' energies by 0.076 eV on average (2.1% of their mean size), and by at most 0.22. VASP, on the same structures and where it found the same total moments, changed 26 cases' energies by 0.035 eV on average (1.3% of their mean size), and by at most 0.18. A finer k-mesh changed 24 cases' energies by 0.007 eV on average (0.2% of their mean size), and by at most 0.08.", "With two or more ligands on the atom, one search alone can miss a far lower form. ", "Molecules and crystals passed our check of the changes between like cases, against measured or tabulated enthalpies, which include the vibrations that these energies lack. r²SCAN+rVV10's mean errors, with their shares of the enthalpies' mean size, were 0.17 eV (5%) for 19 sublimations of halides, 0.10 eV (9%) for 13 gaseous dimers and adducts, 0.31 eV (33%) for 9 gas reactions that each exchange two to four F for Cl (half of it from InF₃ alone) and 0.33 eV (35%) for 4 reactions that form gaseous acetylacetonates. In the first two groups its values mostly lie above the enthalpies. On r²SCAN+rVV10's structures the four shares were 4, 8, 50 and 52% in HSE06-D3(BJ); 11, 10, 39 and 46% in rev-vdW-DF2; 43, 42, 41 and 53% in RPBE; 4, 5, 35 and 24% in ωB97M-V.", "Energies are electronic ones, extrapolated to no smearing, with no zero-point, thermal or entropy terms and no spin–orbit coupling. They hold for this slab and coverage, and the slab's size wasn't varied for this case.", "These are differences between minima. No barrier was calculated, nor any decomposition of the ligands, and each gas is the one written molecule, though some would condense or form larger ones."], "values": [{"quantity": "energy to take up the last ligand from its acid", "definition": "[the surface with 2 Cl on its Hf atom and 2 F fewer] + HCl → [the surface with 3 Cl on its Hf atom and 3 F fewer] + HF", "eV": {"r²SCAN+rVV10": 0.31, "HSE06-D3(BJ)": 0.02, "rev-vdW-DF2": 0.15, "RPBE": -0.18, "ωB97M-V": 0.32}, "agreement": "The 4 methods with dispersion agree on the sign, and span 0.30 eV, or 97% of r²SCAN+rVV10's value. RPBE, without dispersion, has the opposite sign to r²SCAN+rVV10."}, {"quantity": "energy for the atom to leave with its ligands", "definition": "[the surface with 3 Cl on its Hf atom and 3 F fewer] → [the surface without its Hf atom and 4 F] + HfFCl₃", "eV": {"r²SCAN+rVV10": 1.85, "HSE06-D3(BJ)": 1.57, "rev-vdW-DF2": 1.21, "RPBE": -0.49, "ωB97M-V": 1.93}, "agreement": "The 4 methods with dispersion agree on the sign, and span 0.72 eV, or 39% of r²SCAN+rVV10's value. RPBE, without dispersion, has the opposite sign to r²SCAN+rVV10."}, {"quantity": "energy for the atom to leave as its plain halide", "definition": "[the starting surface] → [the surface without its Hf atom and 4 F] + HfF₄", "eV": {"r²SCAN+rVV10": 2.21, "HSE06-D3(BJ)": 1.61, "rev-vdW-DF2": 1.27, "RPBE": -0.78, "ωB97M-V": 2.27}, "agreement": "The 4 methods with dispersion agree on the sign, and span 1.00 eV, or 45% of r²SCAN+rVV10's value. RPBE, without dispersion, has the opposite sign to r²SCAN+rVV10."}, {"quantity": "energy of the whole removal from this site", "definition": "[the starting surface] + 3 HCl → [the surface without its Hf atom and 4 F] + HfFCl₃ + 3 HF", "eV": {"r²SCAN+rVV10": 2.77, "HSE06-D3(BJ)": 1.98, "rev-vdW-DF2": 1.9, "RPBE": -0.12, "ωB97M-V": 2.82}, "agreement": "The 4 methods with dispersion agree on the sign, and span 0.92 eV, or 33% of r²SCAN+rVV10's value. RPBE, without dispersion, has the opposite sign to r²SCAN+rVV10."}, {"quantity": "energy of the whole removal from the bulk crystal", "definition": "[one Hf atom's share of the bulk crystal] + 3 HCl → HfFCl₃ + 3 HF", "eV": {"r²SCAN+rVV10": 3.29, "HSE06-D3(BJ)": 2.75, "rev-vdW-DF2": 2.61, "RPBE": 1.14, "ωB97M-V": 3.33}, "agreement": "The 4 methods with dispersion agree on the sign, and span 0.72 eV, or 22% of r²SCAN+rVV10's value. RPBE, without dispersion, has the same sign as r²SCAN+rVV10."}, {"quantity": "energy to take up the last ligand from another reagent", "definition": "[the surface with 2 Cl on its Hf atom and 2 F fewer] + SiCl₄ → [the surface with 3 Cl on its Hf atom and 3 F fewer] + SiFCl₃", "eV": {"r²SCAN+rVV10": -0.24, "HSE06-D3(BJ)": -0.41, "rev-vdW-DF2": -0.33, "RPBE": -0.64, "ωB97M-V": -0.2}, "agreement": "The 4 methods with dispersion agree on the sign, and span 0.21 eV, or 87% of r²SCAN+rVV10's value. RPBE, without dispersion, has the same sign as r²SCAN+rVV10."}, {"quantity": "energy of the whole removal from this site by that reagent", "definition": "[the starting surface] + 3 SiCl₄ → [the surface without its Hf atom and 4 F] + HfFCl₃ + 3 SiFCl₃", "eV": {"r²SCAN+rVV10": 1.14, "HSE06-D3(BJ)": 0.68, "rev-vdW-DF2": 0.46, "RPBE": -1.51, "ωB97M-V": 1.26}, "agreement": "The 4 methods with dispersion agree on the sign, and span 0.80 eV, or 70% of r²SCAN+rVV10's value. RPBE, without dispersion, has the opposite sign to r²SCAN+rVV10."}], "notes": ["HSE06-D3(BJ), rev-vdW-DF2 and above all RPBE put the prepared surface below the rebuilt one, which shifts their values wherever only one side is rebuilt.", "With 2 Cl, 1 of the surface's own F has gone to a new site, and that state's energy includes this, on which the methods can differ much."], "states": {"about": "All of these are r²SCAN+rVV10's, unless a key names another method. An atom's number is its place in the cell, and a bonded neighbour is any atom within about 1.3 times the sum of the covalent radii. A slab's gap and edges are those of the whole thin slab at its k-points, surface states and underside included, so they aren't the material's own. Where a molecule has no bound empty level, its LUMO is a state of its box. The dipole is the whole cell's, and is positive where its positive end is on top. Numbers differ from state to state. Positions are those of the reacting atom, its ligands and their bonded neighbours, or of the atoms around a vacancy, with the vacuum along +z.", "each": [{"state": "the starting surface", "formula": "Hf₃₃F₁₃₂", "other_starts_relaxed_by_dft_lie_higher_by_eV": [0.09], "bonded_neighbours_Å": {"Hf161": "F165 1.88, F150 1.98, F163 2.03, F162 2.05, F144 2.06, F164 2.07"}, "bonds_that_tie_it_to_the_surface_Å": {"Hf161": [1.98, 2.03, 2.05, 2.06, 2.07]}, "bader_charges_e": {"Hf161": 2.91}, "gap_eV": {"r²SCAN+rVV10": 5.83, "HSE06-D3(BJ)": 7.43}, "band_edges_from_the_vacuum_eV": {"r²SCAN+rVV10": {"highest_filled": -10.15, "lowest_empty": -4.32}, "HSE06-D3(BJ)": {"highest_filled": -11.32, "lowest_empty": -3.89}}, "dipole_e_Å": 0.37, "positions_Å": "F144 2.66 -0.51 17.29; F150 2.11 -2.61 18.68; Hf161 2.89 -0.89 19.29; F162 3.44 1.08 19.09; F163 0.98 -0.21 19.30; F164 4.79 -1.47 18.71; F165 3.14 -1.11 21.14"}, {"state": "the surface with 2 Cl on its Hf atom and 2 F fewer", "formula": "Hf₃₃Cl₂F₁₃₀", "other_starts_relaxed_by_dft_lie_higher_by_eV": [0.01, 0.03, 0.14], "bonded_neighbours_Å": {"Hf159": "F148 1.96, F163 2.03, F161 2.03, F160 2.08, Cl164 2.31, Cl165 2.60"}, "bonds_that_tie_it_to_the_surface_Å": {"Hf159": [1.96, 2.03, 2.03, 2.08]}, "ligands'_bonds_to_metal_atoms_Å": ["Cl: Cl164–Hf159 2.31", "Cl: Cl165–Hf32 2.64, Cl165–Hf159 2.60"], "rise_from_its_starting_place_Å": 0.16, "bader_charges_e": {"Hf159": 2.76, "Cl164": -0.59, "Cl165": -0.64, "sum over the ligands": -1.23}, "gap_eV": {"r²SCAN+rVV10": 5.01, "HSE06-D3(BJ)": 6.1}, "dipole_e_Å": 0.34}, {"state": "the surface with 3 Cl on its Hf atom and 3 F fewer", "formula": "Hf₃₃Cl₃F₁₂₉", "other_starts_relaxed_by_dft_lie_higher_by_eV": [0.02, 0.14, 0.15], "bonded_neighbours_Å": {"Hf161": "F162 2.05, F150 2.07, F144 2.17, Cl164 2.30, Cl165 2.32, Cl163 2.59"}, "bonds_that_tie_it_to_the_surface_Å": {"Hf161": [2.05, 2.07, 2.17]}, "ligands'_bonds_to_metal_atoms_Å": ["Cl: Cl163–Hf29 2.54, Cl163–Hf161 2.59", "Cl: Cl164–Hf161 2.30", "Cl: Cl165–Hf161 2.32"], "rise_from_its_starting_place_Å": 0.57, "bader_charges_e": {"Hf161": 2.66, "Cl163": -0.64, "Cl164": -0.57, "Cl165": -0.59, "sum over the ligands": -1.8}, "gap_eV": {"r²SCAN+rVV10": 3.72, "HSE06-D3(BJ)": 4.77}, "band_edges_from_the_vacuum_eV": {"r²SCAN+rVV10": {"highest_filled": -8.5, "lowest_empty": -4.78}, "HSE06-D3(BJ)": {"highest_filled": -9.14, "lowest_empty": -4.37}}, "dipole_e_Å": 0.01, "positions_Å": "Hf29 5.76 -1.94 16.92; F144 3.28 0.62 18.49; F150 2.26 -2.12 18.20; Hf161 2.72 -0.97 19.86; F162 0.91 -0.14 19.35; Cl163 5.14 -1.77 19.38; Cl164 1.91 -2.63 21.24; Cl165 3.42 0.47 21.53"}, {"state": "HCl", "formula": "HCl", "bonded_neighbours_Å": {"H1": "Cl2 1.28"}, "bader_charges_e": {"H1": 0.29, "Cl2": -0.29}}, {"state": "HF", "formula": "HF", "bonded_neighbours_Å": {"H1": "F2 0.92"}, "bader_charges_e": {"H1": 0.72, "F2": -0.72}}, {"state": "the surface without its Hf atom and 4 F", "formula": "Hf₃₂F₁₂₈", "other_starts_relaxed_by_dft_lie_higher_by_eV": [0.29], "bonded_neighbours_Å": {"F144": "Hf24 1.88", "F149": "Hf32 1.87", "F160": "Hf29 1.87", "Hf24": "F144 1.88, F145 1.91, F123 2.11, F118 2.12, F132 2.16, F117 2.19, F133 2.23", "Hf25": "F143 1.87, F133 2.01, F119 2.02, F110 2.02, F124 2.04, F116 2.11", "Hf32": "F149 1.87, F111 2.06, F138 2.06, F135 2.07, F115 2.09, F140 2.13, F137 2.18", "Hf27": "8 F at 2.06 to 2.13"}, "gap_eV": {"r²SCAN+rVV10": 6.04, "HSE06-D3(BJ)": 7.61}, "dipole_e_Å": 0.0, "positions_Å": "Hf24 2.93 2.69 17.87; Hf25 -0.49 0.46 17.83; Hf27 2.47 -0.37 15.09; Hf32 2.19 -4.04 16.97; F144 3.65 1.93 19.43; F149 2.15 -3.84 18.83; F160 5.85 -2.02 18.85"}, {"state": "HfFCl₃", "formula": "HfCl₃F", "bonded_neighbours_Å": {"Hf1": "F2 1.87, Cl5 2.31, Cl4 2.31, Cl3 2.31"}, "bader_charges_e": {"Hf1": 2.5, "F2": -0.67, "Cl3": -0.61, "Cl4": -0.61, "Cl5": -0.61}, "homo_lumo_gap_eV": {"r²SCAN+rVV10": 6.11, "HSE06-D3(BJ)": 7.06}, "positions_Å": "Hf1 7.57 7.34 7.49; F2 6.31 6.49 6.40; Cl3 7.07 9.59 7.59; Cl4 7.45 6.40 9.60; Cl5 9.67 7.01 6.59"}, {"state": "HfF₄", "formula": "HfF₄", "bonded_neighbours_Å": {"Hf1": "F5 1.89, F2 1.89, F4 1.89, F3 1.89"}, "bader_charges_e": {"Hf1": 2.78, "F5": -0.69}}, {"state": "SiCl₄", "formula": "SiCl₄", "bonded_neighbours_Å": {"Si1": "Cl3 2.02, Cl2 2.02, Cl5 2.02, Cl4 2.02"}, "bader_charges_e": {"Si1": 3.03, "Cl5": -0.76}}, {"state": "SiFCl₃", "formula": "SiCl₃F", "bonded_neighbours_Å": {"Si1": "F2 1.57, Cl3 2.01, Cl4 2.01, Cl5 2.01"}, "bader_charges_e": {"Si1": 3.14, "F2": -0.86, "Cl5": -0.76}}]}, "run_times": ["r²SCAN+rVV10 relaxation in our DFT code, with the learned potential PET-MAD choosing the steps, 14 runs (160 to 165 atoms): 83 to 228 s each on 16 vCPUs (AMD EPYC, AMD EPYC 9755, Intel Xeon).", "r²SCAN+rVV10 single point in our DFT code, with a search for lower electronic states, 14 runs (160 to 165 atoms): 169 to 413 s each on 16 vCPUs (AMD EPYC, AMD EPYC 9755, Intel Xeon).", "search for low forms with the learned potential PET-MAD and D3(BJ), 9 runs (160 to 165 atoms): 1,682 to 6,063 s each on 16 vCPUs (AMD EPYC).", "search for low forms with the learned potential PET-MAD and D3(BJ) (165 atoms): 3,298 s on 32 vCPUs (AMD EPYC).", "rev-vdW-DF2 single point in our DFT code, with a search for lower electronic states, 5 runs (160 to 165 atoms): 89 to 202 s each on 16 vCPUs (AMD EPYC, AMD EPYC 9755, Intel Xeon).", "RPBE single point in our DFT code, with a search for lower electronic states, 5 runs (160 to 165 atoms): 76 to 244 s each on 16 vCPUs (AMD EPYC, AMD EPYC 9755, Intel Xeon).", "HSE06-D3(BJ) single point in our DFT code, with a search for lower electronic states (165 atoms): 26 s on one H100.", "ωB97M-V single point in our DFT code, with a search for lower electronic states (165 atoms): 86 s on one H100.", "HSE06-D3(BJ) single point in our DFT code, with a search for lower electronic states, 4 runs (160 to 165 atoms): 25 to 27 s each on one H200.", "ωB97M-V single point in our DFT code, with a search for lower electronic states, 4 runs (160 to 165 atoms): 71 to 101 s each on one H200.", "search for a molecule's low forms with the learned potential OrbMol-v2, 6 runs (2 to 5 atoms): 7 to 18 s each on 8 vCPUs (AMD EPYC, Intel Xeon).", "r²SCAN+rVV10 relaxation of a molecule in our DFT code, with the learned potential OrbMol-v2 choosing the steps, 6 runs (2 to 5 atoms): 12 to 21 s each on 16 vCPUs (AMD EPYC).", "r²SCAN+rVV10 single point of a molecule in our DFT code, with a search for lower electronic states, 6 runs (2 to 5 atoms): 31 to 57 s each on 8 vCPUs (AMD EPYC).", "rev-vdW-DF2 single point of a molecule in our DFT code, with a search for lower electronic states, 6 runs (2 to 5 atoms): 18 to 27 s each on 8 vCPUs (AMD EPYC).", "RPBE single point of a molecule in our DFT code, with a search for lower electronic states, 6 runs (2 to 5 atoms): 9 to 15 s each on 8 vCPUs (AMD EPYC).", "HSE06-D3(BJ) single point of a molecule in our DFT code, with a search for lower electronic states, 4 runs (2 to 5 atoms): 17 to 28 s each on 8 vCPUs (AMD EPYC).", "ωB97M-V single point of a molecule in our DFT code, with a search for lower electronic states, 4 runs (2 to 5 atoms): 60 to 99 s each on 8 vCPUs (AMD EPYC).", "HSE06-D3(BJ) single point of a molecule in our DFT code, with a search for lower electronic states, 2 runs (5 atoms): 11 to 12 s each on one H200.", "ωB97M-V single point of a molecule in our DFT code, with a search for lower electronic states (5 atoms): 15 s on one H200.", "ωB97M-V single point of a molecule in our DFT code, with a search for lower electronic states (5 atoms): 17 s on one H100.", "r²SCAN+rVV10 single point of the bulk crystal in our DFT code, with a search for lower electronic states (30 atoms): 32 s on 16 vCPUs (AMD EPYC).", "rev-vdW-DF2 single point of the bulk crystal in our DFT code, with a search for lower electronic states (30 atoms): 13 s on 16 vCPUs (AMD EPYC).", "RPBE single point of the bulk crystal in our DFT code, with a search for lower electronic states (30 atoms): 12 s on 16 vCPUs (AMD EPYC).", "HSE06-D3(BJ) single point of the bulk crystal in our DFT code, with a search for lower electronic states (30 atoms): 26 s on one H200.", "ωB97M-V single point of the bulk crystal in our DFT code, with a search for lower electronic states (30 atoms): 43 s on one H200."]}